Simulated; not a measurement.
{"formula": "YPtGe", "space_group": "Pnma", "property": "orbital make-up of the electronic states", "method": {"name": "r²SCAN, with Löwdin's projections of the states", "program": "our DFT code", "known_error": "In our tests on 61 crystals, our DFT code and VASP agreed within 0.05 eV on a centre and 1 point on a share nine times in ten, but another choice of orbitals often changes a share by 10 to 60% of itself, and typically moves a centre by 0.1 eV, or by 0.3 for an early metal's d and 0.7 for a metal's p."}, "notes": ["Our DFT code projects the states on free atoms' orbitals, made orthogonal by Löwdin's method, and our own script averages over energy, so counts and shares are approximate.", "A shell's centre is the mean energy of the middle 80% of its filled states, over all its element's atoms, and its marks are the means around their 10% and 90% points. Its count includes its share of the bonds, so a formally empty shell has one too.", "Energies are from the Fermi level, and states are counted down to −12 eV, or −17 for Y 4d, Ge 4s and Ge 4p. A shell may have gaps between its marks, so its centre is a mean and needn't be a level. Weight in a distant band can pull a mark far out, and the centre too.", "Densities of states are of both spins, and are converged to about 5%, except beside narrow peaks and in dips. Those at the Fermi level are averaged over about 0.1 eV, so beside a steep edge they take in its tail.", "The rest of the states lies in shells that aren't named, such as most elements' outer s, or in no orbital, as between the atoms. Most metals' empty p shells aren't projected on, so their neighbours' counts and shares take in part of that weight.", "The d shell of Y is wide enough to take in part of the neighbours' states, so its weight in the filled states and at the Fermi level can be too high.", "These states are calculated without spin–orbit coupling, which would split Pt 5d."], "values": {"filled_shells": {"Y 4d": {"electrons_per_atom": 2.0, "centre_eV": -2.85, "lower_mark_eV": -7.6, "upper_mark_eV": -0.4}, "Pt 5d": {"electrons_per_atom": 8.9, "centre_eV": -3.74, "lower_mark_eV": -5.1, "upper_mark_eV": -2.1}, "Ge 4s": {"electrons_per_atom": 1.4, "centre_eV": -9.14, "lower_mark_eV": -10.4, "upper_mark_eV": -3.4}, "Ge 4p": {"electrons_per_atom": 3.0, "centre_eV": -3.3, "lower_mark_eV": -5.8, "upper_mark_eV": -0.6}}, "states_at_the_fermi_level_per_eV_per_atom": 0.39, "mean_states_per_eV_per_atom_in_ranges_from_the_fermi_level": {"−1.5 to 0 eV": 0.55, "−0.3 to 0 eV": 0.44, "0 to 0.3 eV": 0.35, "0 to 1.5 eV": 0.41}, "shares_at_the_fermi_level_percent": {"Y 4d": 40, "Ge 4p": 31, "Pt 5d": 19, "Ge 4s": 2, "the rest": 8}, "states_at_the_fermi_level_per_eV_per_atom_of_its_element": {"Y 4d": 0.47, "Pt 5d": 0.23, "Ge 4s": 0.024, "Ge 4p": 0.36}}, "structure": {"cell": {"a": 7.041, "b": 4.354, "c": 7.584}, "sites": [["Y", "4c", 0.0029, 0.25, 0.2045], ["Pt", "4c", 0.2961, 0.25, 0.9164], ["Ge", "4c", 0.1898, 0.25, 0.5889]], "relaxed_in": "r²SCAN", "starting_structure": "a calculated one from the Materials Project"}, "ground_state": {"method": "r²SCAN", "program": "our DFT code", "energy_above_hull_meV_per_atom": 0, "magnetic_order": "none"}, "notes_on_the_results": {"notes": ["Within 1.5 eV of the Fermi level the density of states, per eV and atom and averaged over about 0.1 eV, is highest (0.99) at +1.25 eV. Within 1.5 eV of the Fermi level it is lowest (0.22) at +0.80 eV."]}, "run_times": {"this_property": ["Our DFT code, r²SCAN single point with density of states (12 atoms, 200 k-points, 1,350-point k-mesh for the density of states): 27 s on 16 vCPUs (AMD EPYC)."]}}